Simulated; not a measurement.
{"formula": "YbAgMo2O8", "space_group": "I-4", "property": "effective masses", "method": {"name": "r²SCAN without spin–orbit coupling or phonons, as the bare bands' conductivity masses, averaged over each edge's carriers at 300 K", "program": "The DFT code and BoltzTraP2 26.3.1"}, "notes": ["A carrier's mass is the harmonic mean over directions.", "The distance to the next band is the least at one k-point, among the states within 0.1 eV of the edge.", "A density-of-states mass is that of one band with both spins which would hold as many carriers.", "Spin–orbit coupling on its heavy atoms can change the masses markedly.", "The moments are held in their order, which a real crystal may have lost at 300 K. Another order, even of nearly the same energy, can halve or double a heavy mass.", "Values are capped at 50 mₑ. A heavier mass is only rough, and the interpolation's noise can make it far too light.", "Coordinates of k are in the reciprocal axes of the conventional cell.", "The remaining notes are on the crystal's structure and ground state.", "r²SCAN binds trivalent Yb too weakly, by about 0.6 eV for each Yb atom beyond its usual error, and divalent YbCl₂ by 0.4, in our tests against measurement. It also puts Yb's filled 4f levels too high, which narrows the gap of a compound of divalent Yb or closes it.", "Beside the open 4f shell of trivalent Ce, Eu or Yb, the gap in r²SCAN usually opens at the 4f levels, and was 4 to 8 times too narrow in our tests on five oxides.", "r²SCAN can choose the wrong magnetic order, or give one to a crystal that really has none."], "caution": "Some of these results are doubtful; see the notes after them.", "values": {"electron_mass_mₑ": "over 50", "electron_masses_by_direction_mₑ": {"in the ab plane": "over 50", "along c": "over 50"}, "electron_density_of_states_mass_mₑ": 18, "effective_density_of_conduction_states_at_300_K_per_cm3": 1.9e+21, "conduction_bottom_at": "Γ", "distance_to_the_next_conduction_band_of_its_spin_eV": 2.21, "distance_to_the_conduction_bottom_of_the_other_spin_eV": 2.21, "hole_mass_mₑ": 11, "hole_masses_by_direction_mₑ": {"in the ab plane": 8.9, "along c": 24}, "hole_density_of_states_mass_mₑ": 12, "effective_density_of_valence_states_at_300_K_per_cm3": 1.1e+21, "valence_top_at": "near k = (0.11, 0.06, 1)", "distance_to_the_next_valence_band_of_its_spin_eV": 0.01, "distance_to_the_valence_top_of_the_other_spin_eV": 0.05}, "structure": {"cell": {"a": 5.183, "c": 11.241}, "sites": [["Ag", "2a", 0, 0, 0], ["Yb", "2c", 0, 0.5, 0.25], ["Mo", "2b", 0, 0, 0.5], ["Mo", "2d", 0, 0.5, 0.75], ["O", "8g", 0.1452, 0.2431, 0.4099], ["O", "8g", 0.1665, 0.7435, 0.8312]], "relaxed_in": "r²SCAN", "starting_structure": "a calculated one from the Alexandria database"}, "ground_state": {"method": "r²SCAN", "program": "dft", "energy_above_hull_meV_per_atom": 0, "magnetic_order": "ferromagnetic"}, "notes_on_the_results": {"notes": ["Electrons, whose edge lies at Γ: 55 mₑ in the ab plane and 180 along c, with a harmonic mean of 71. Their density-of-states mass, that of one band with both spins which would hold as many carriers as all their valleys do, is 17.9 mₑ. At the edge's own wavevector, the next band of its spin lies 2.21 eV higher. Among the states within 0.1 eV of the edge, that vertical distance is no smaller. The other spin's edge lies about 2.21 eV higher.", "HSE06 puts the conduction bottom near k = (0.11, 0.06, 1), so the electrons' masses may differ from these.", "The gap of these bands, 0.13 eV, is well under HSE06's, 3.00, so their edges may be other states than the real ones, or have other shapes."], "on_the_method": {"known_error": "We have no test on magnets or on bands as narrow as its electrons' and holes', whose masses depend strongly on the functional, and whose real carriers often hop as small polarons."}}, "run_times": {"this_property": ["r²SCAN single point with band energies, 5 runs (12 atoms, 256 k-points, spin-polarised): from 24 s (bands at 8 k-points) to 67 s (bands at 320 k-points) on 16 vCPUs (Intel Xeon), summing to 3.7 min.", "r²SCAN single point with band energies (12 atoms, 256 k-points, bands at 1 k-point, spin-polarised): 60 s on 4 vCPUs (Intel Xeon).", "BoltzTraP2, band interpolation and Boltzmann transport (12 atoms, 9 bands, 333 irreducible k-points): 9 s on 4 vCPUs (AMD EPYC).", "Together these used 64 vCPU-minutes."]}}